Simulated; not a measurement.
{"formula": "Ba2PaBr8", "space_group": "C2/m", "property": "refractive index and optical absorption", "method": {"name": "r²SCAN+rVV10 by independent particles, moved to HSE06's gap, without excitons, local fields, phonons or spin–orbit coupling", "program": "dft", "known_error": "We have no test on magnets, and in our tests on 54 other crystals with direct gaps over 1.2 eV, it missed the refractive index measured below the gap by 3% on average."}, "notes": ["Spin–orbit coupling, which is left out, splits a partly filled f shell, and may change the gap and this spectrum markedly.", "The onsets share the error of HSE06's gap. We have no test on such magnets, and in our tests on four magnetic dioxides of actinides HSE06 missed the measured gap by 0.3 eV on average.", "Coordinates of k are in the reciprocal axes of the conventional cell.", "The remaining notes are on the crystal's structure and ground state.", "Few compounds of Pa have been made, so a missing competing phase is likelier than usual.", "A partly filled 5f shell has several states in r²SCAN, and a calculation can end in one that is up to 0.1 eV per atom above the lowest, with another gap and another ranking of the magnetic orders.", "r²SCAN puts the filled 5f levels of protactinium too high and the empty ones too low, so the real gap may be much wider than r²SCAN's, as it was by 1.5 to 2 eV in our tests of three dioxides.", "With spin–orbit coupling a gap in r²SCAN+rVV10 is usually too narrow, so it needn't be nearer the real one than the gap without.", "r²SCAN+rVV10 can choose the wrong magnetic order, or give one to a crystal that really has none."], "caution": "Some of these results are doubtful; see the notes after them.", "structure": {"cell": {"a": 16.085, "b": 6.886, "c": 7.965, "beta": 94.83}, "sites": [["Ba", "4i", 0.1415, 0, 0.5569], ["Pa", "2a", 0, 0, 0], ["Br", "4i", 0.1719, 0, 0.968], ["Br", "4i", 0.3144, 0, 0.414], ["Br", "8j", 0.0193, 0.2576, 0.272]], "relaxed_in": "r²SCAN+rVV10", "starting_structure": "a calculated one from the Alexandria database"}, "values": {"refractive_index_at_long_wavelengths": 1.73, "electronic_permittivity": 2.99, "refractive_index_at_589_nm": 1.76, "refractive_index_at_589_nm_by_polarisation": {"along b": 1.74, "at 29° from a": 1.75, "at 25° from c": 1.78}, "birefringence_at_long_wavelengths": 0.042, "birefringence_at_589_nm": 0.045, "abbe_number": 38, "onset_of_direct_absorption_at_1_per_μm_eV": 4.49, "onset_above_band_gap_eV": 1.31, "onset_of_direct_absorption_at_10_per_μm_eV": 5.78, "direct_absorption_at_589_nm_per_μm": 0, "efficiency_of_an_ideal_solar_cell_0.5_μm_thick_by_direct_absorption_percent": 0.1}, "ground_state": {"method": "r²SCAN+rVV10", "program": "dft", "energy_above_hull_meV_per_atom": 107, "magnetic_order": "ferromagnetic", "kind_of_order_is_decided_in_this_method": false}, "notes_on_the_results": {"notes": ["Every transition is moved up by 2.07 eV, which makes the least direct gap 3.19 eV, as in HSE06. That is also its band gap.", "The transition across r²SCAN+rVV10's least direct gap, at the zone-boundary point k = (1, 0, −0.5), is forbidden or nearly so: its Kane energy 2|p|²/m is under 0.01 eV. No transition at that point up to 3.0 eV higher has a mean Kane energy of 1 eV.", "Direct absorption that is under 1 per μm, but can still matter in a thick piece, begins at the least direct gap of 3.19 eV.", "Some polarisation reaches 1 per μm at 4.14 eV, and at 4.66 eV all of them do, a spread of 0.52 eV. The first polarisation lies at 25° from a and the last along b, 90° apart. In between, the strongest absorption falls back to 1.1 per μm, at 4.45 eV.", "Up to 10 eV, the mean ε₂, smoothed by 0.1 eV, has peaks of 0.22 at 4.7 eV and 4.3 at 8.6 eV.", "Sunlight (AM1.5G) offers 1.1 mA/cm² above the band gap of 3.19 eV, of which a film 500 nm thick on a mirror, with no reflection at its front, absorbs 0.0. With only the radiative loss of a perfect absorber with that gap, a film's efficiency would be 0.1%. That is as uncertain as the absorption near the edge.", "The shift exceeds the gap that it corrects, so the strength of the absorption near the edge is uncertain. Where that absorption is strong, the index is uncertain too, even at long wavelengths. In a magnet one shift for all transitions is crude, and those within an ion's own shell, which colour many such crystals, are missing. With Pa, spin–orbit coupling could lower the edge by anything from almost nothing to about 1.2 eV, and no value from this spectrum is corrected for that. If p, d or f levels of Pa form a band edge, spin–orbit coupling mixes them, which can brighten a weak or forbidden transition, though not one that parity forbids, and can shrink the spread between polarisations. r²SCAN+rVV10 misplaces the f levels of Pa, so the transitions from or to them are unreliable.", "The remaining notes are on the crystal's structure and ground state.", "The ground state's moments on protactinium are the spins alone, without the orbital moments that spin–orbit coupling brings. The real moments on protactinium, and their order, may be quite different, or they may vanish.", "The magnetic order is undecided, since the lowest states are too close to rank with confidence.", "The gap depends on the order: in r²SCAN+rVV10 and on the same k-points, another state, with opposed spins and no net moment, has a gap that is 0.09 eV wider."]}, "run_times": {"this_property": ["HSE06 single point with band energies, 2 runs (11 atoms, 18 k-points, bands at 5 k-points, spin-polarised): 4.0 to 9.1 min each on 16 vCPUs.", "PBEsol+U single point, 2 runs (11 atoms, 6 k-points, spin-polarised): 10 to 20 s each on 4 vCPUs (Intel Xeon).", "PBEsol+U search for the lowest filling of the orbitals (11 atoms, 6 k-points, spin-polarised, light settings): 12 s on 4 vCPUs (Intel Xeon).", "r²SCAN+rVV10 single point with independent-particle optics, 2 runs (11 atoms, 120 k-points, spin-polarised): 84 s (1 k-point for the optics, 42 empty bands) and 12 min (96 empty bands, k·p interpolation between the k-points) on 16 vCPUs (Intel Xeon).", "Together these used 7.0 vCPU-hours."]}}